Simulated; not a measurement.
{"formula": "GaGeAsS", "space_group": "P3m1", "property": "band gap under pressure", "method": {"name": "r²SCAN+rVV10, from cells of slightly less and more volume with the shape and atoms relaxed, at 0 K", "program": "dft", "known_error": "In our tests of r²SCAN on nine mostly stiff crystals without moments, the gap's dE/d ln V was on average 1.0 eV from the measured one and its dE/dP 7 meV per GPa, though a soft crystal's error per GPa can be many times that."}, "notes": ["Its molecules, chains or layers are only weakly bound to one another, so the modulus, and any slope per GPa, is rough.", "The remaining notes are on the crystal's structure and ground state.", "The gap in r²SCAN+rVV10 is typically 20 to 30% too narrow, by our tests."], "structure": {"cell": {"a": 3.701, "c": 7.781}, "sites": [["Ga", "1a", 0, 0, 0], ["Ge", "1a", 0, 0, 0.3117], ["As", "1b", "1/3", "2/3", 0.4587], ["S", "1c", "2/3", "1/3", 0.8719]], "relaxed_in": "r²SCAN+rVV10", "starting_structure": "a calculated one from the Alexandria database"}, "values": {"gap_slope_with_pressure_meV_per_GPa": null, "gap_slope_with_log_volume_eV": null, "least_direct_gap_slope_with_log_volume_eV": 4.3, "hydrostatic_bulk_modulus_GPa": 25.0}, "ground_state": {"method": "r²SCAN+rVV10", "program": "dft", "energy_above_hull_meV_per_atom": 42, "band_gap_eV": 1.15, "magnetic_order": "none"}, "notes_on_the_results": {"notes": ["With 2% less and more volume (steps of 0.02 in ln V), and the shape and atoms relaxed, the pressure changes by +0.56 and −0.44 GPa, which is a bulk modulus of 25.0 GPa. Each 1% of volume changes a by 0.08% and c by 0.83%.", "The r²SCAN+rVV10 gap changes by −118 meV when squeezed and by +85 meV when stretched. Those make no single slope, as the bottom of the conduction bands moves to another k-point when stretched. The squeezed side alone gives a dE/d ln V of 5.90 eV and the stretched side 4.27, and neither counts as a result.", "The least direct gap changes by −90 meV when squeezed and by +82 meV when stretched, so its dE/d ln V is 4.30 eV and its dE/dP is −172.1 meV per GPa."]}, "run_times": {"this_property": ["r²SCAN+rVV10 relaxation in a fixed cell, 5 runs (4 atoms, 500 k-points): from 9 s (1 step) to 17 s (5 steps) on 4 vCPUs (AMD EPYC), summing to 65 s.", "r²SCAN+rVV10 single point with band energies, 3 runs (4 atoms, 108 k-points, bands at 53 k-points): 5 to 6 s each on 4 vCPUs (AMD EPYC), summing to 16 s.", "Together these used 5.4 vCPU-minutes."]}}